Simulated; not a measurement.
{"series": "Wet etching by peracetic acid, as an oxidant, with 3 further water molecules: Si–GeH₃, with F or GeH₃ on the centre", "what_changes": "the number of GeH₃ groups on the centre", "about": "These values are gathered from the members' own records, and the series may have further members that aren't given here. A pair of members is compared in the methods that have both. The methods disagree on it if two put it in opposite orders, each by more than any stated margin, and it's otherwise too close to tell if one is within that margin. Signs are counted likewise. A percentage is null where the mean size is within the margin. Agreement between methods doesn't show that they're right.", "quantities": [{"quantity": "the free-energy barrier at 25 °C, in kJ/mol, as the largest rise from the separate reactants, their complex or an intermediate", "methods_and_checks": ["Each cluster is a free molecule, whose name gives the bond that breaks after a dash, or as atoms 1 and 2 of its SMILES, and one step's rate isn't a film's etch rate. The functionals' values are def2-TZVPD single points by PySCF 2.15.1, in SMD water unless another continuum is named, on B3LYP-D4's structures, which a learned potential proposed, and with B3LYP-D4's vibrations. Any CCSD(T) is Psi4 1.11's DLPNO, with MP2's correction to the basis limit and ωB97M-V's solvation. The separate reactants are the cluster alone, and the etchant with its waters, each at 1 mol/L but for water, which is pure. Every method's barrier is along the path whose top is the lowest found by ωB97M-V, though it may start from a minimum beside that path, and every method's highest free energy is on that same path, which needn't be the lowest by the other methods. These calculations missed their check against measurements. ωB97M-V's barriers are 13 kJ/mol (17%) off on average for molecules in water, and order 49 of 53 clearly different pairs rightly, but its differences are about as far off as the measured ones are large. Against films' etch rates it's 27 kJ/mol (30%) off for Si, Ge and their compounds, and 44 (54%) too low for metals' oxides. It orders only 24 of 35 clear pairs of films rightly, and wrongly makes nitride faster than silica in dilute HF, and Ge slower than Si in H₂O₂.", "In our oxidations by peroxides, ωB97M-V is on average 14 kJ/mol (about 12% of the barrier) above CCSD(T) at 100 highest saddles whose O–O is over 1.7 Å, by up to 49, but on average level with it at 292 shorter ones. So a barrier with a long O–O is probably too high, and its choice between two mechanisms with unlike O–O lengths is unreliable.", "The products' complex is the lowest oxidised form that was found, which may lie further steps beyond the last saddle."], "members": [{"member": "SiF₃–GeH₃", "note": "Oxidation in several steps.", "ωB97M-V": 49.5, "PBE0-D3(BJ)": 35.6, "r²SCAN-D4": 26.6, "LC-ωPBE-D3(BJ)": 65.7, "ωB97M-V in C-PCM": 61.5}, {"member": "Si(GeH₃)₂F–GeH₃", "note": "Oxidation in several steps.", "ωB97M-V": 80.7, "PBE0-D3(BJ)": 69.4, "r²SCAN-D4": 40.2, "LC-ωPBE-D3(BJ)": 99.0, "ωB97M-V in C-PCM": 91.2}, {"member": "Si(GeH₃)₃–GeH₃", "note": "Oxidation in one step.", "ωB97M-V": 130.2, "PBE0-D3(BJ)": 118.4, "r²SCAN-D4": 89.2, "LC-ωPBE-D3(BJ)": 152.2, "ωB97M-V in C-PCM": 138.7}], "agreement": {"margin": 4.0, "all methods": {"on_each_member's_sign": {"agree": 3, "disagree": 0}, "on_each_pair's_order": {"agree": 3, "disagree": 0}}, "PBE0-D3(BJ) against ωB97M-V": {"on_each_member's_sign": {"agree": 3, "disagree": 0}, "on_each_pair's_order": {"agree": 3, "disagree": 0}, "mean_difference": -12.3, "mean_absolute_difference_as_percent_of_the_mean_size": 14.2, "mean_absolute_difference_in_changes_between_members_as_percent_of_their_mean_size": 3.2}, "r²SCAN-D4 against ωB97M-V": {"on_each_member's_sign": {"agree": 3, "disagree": 0}, "on_each_pair's_order": {"agree": 3, "disagree": 0}, "mean_difference": -34.8, "mean_absolute_difference_as_percent_of_the_mean_size": 40.1, "mean_absolute_difference_in_changes_between_members_as_percent_of_their_mean_size": 22.4}, "LC-ωPBE-D3(BJ) against ωB97M-V": {"on_each_member's_sign": {"agree": 3, "disagree": 0}, "on_each_pair's_order": {"agree": 3, "disagree": 0}, "mean_difference": 18.8, "mean_absolute_difference_as_percent_of_the_mean_size": 21.7, "mean_absolute_difference_in_changes_between_members_as_percent_of_their_mean_size": 7.2}, "ωB97M-V in C-PCM against ωB97M-V": {"on_each_member's_sign": {"agree": 3, "disagree": 0}, "on_each_pair's_order": {"agree": 3, "disagree": 0}, "mean_difference": 10.3, "mean_absolute_difference_as_percent_of_the_mean_size": 11.9, "mean_absolute_difference_in_changes_between_members_as_percent_of_their_mean_size": 4.3}}}, {"quantity": "the path's highest free energy above the separate reactants at 25 °C, in kJ/mol", "methods_and_checks": ["Each cluster is a free molecule, whose name gives the bond that breaks after a dash, or as atoms 1 and 2 of its SMILES, and one step's rate isn't a film's etch rate. The functionals' values are def2-TZVPD single points by PySCF 2.15.1, in SMD water unless another continuum is named, on B3LYP-D4's structures, which a learned potential proposed, and with B3LYP-D4's vibrations. Any CCSD(T) is Psi4 1.11's DLPNO, with MP2's correction to the basis limit and ωB97M-V's solvation. The separate reactants are the cluster alone, and the etchant with its waters, each at 1 mol/L but for water, which is pure. Every method's barrier is along the path whose top is the lowest found by ωB97M-V, though it may start from a minimum beside that path, and every method's highest free energy is on that same path, which needn't be the lowest by the other methods. These calculations missed their check against measurements. ωB97M-V's barriers are 13 kJ/mol (17%) off on average for molecules in water, and order 49 of 53 clearly different pairs rightly, but its differences are about as far off as the measured ones are large. Against films' etch rates it's 27 kJ/mol (30%) off for Si, Ge and their compounds, and 44 (54%) too low for metals' oxides. It orders only 24 of 35 clear pairs of films rightly, and wrongly makes nitride faster than silica in dilute HF, and Ge slower than Si in H₂O₂.", "In our oxidations by peroxides, ωB97M-V is on average 14 kJ/mol (about 12% of the barrier) above CCSD(T) at 100 highest saddles whose O–O is over 1.7 Å, by up to 49, but on average level with it at 292 shorter ones. So a barrier with a long O–O is probably too high, and its choice between two mechanisms with unlike O–O lengths is unreliable.", "The products' complex is the lowest oxidised form that was found, which may lie further steps beyond the last saddle."], "members": [{"member": "SiF₃–GeH₃", "ωB97M-V": 49.5, "PBE0-D3(BJ)": 35.6, "r²SCAN-D4": 26.6, "LC-ωPBE-D3(BJ)": 65.7, "ωB97M-V in C-PCM": 61.5}, {"member": "Si(GeH₃)₂F–GeH₃", "ωB97M-V": 80.7, "PBE0-D3(BJ)": 69.4, "r²SCAN-D4": 40.2, "LC-ωPBE-D3(BJ)": 99.0, "ωB97M-V in C-PCM": 91.2}, {"member": "Si(GeH₃)₃–GeH₃", "ωB97M-V": 130.2, "PBE0-D3(BJ)": 118.4, "r²SCAN-D4": 89.2, "LC-ωPBE-D3(BJ)": 152.2, "ωB97M-V in C-PCM": 138.7}], "agreement": {"margin": 4.0, "all methods": {"on_each_member's_sign": {"agree": 3, "disagree": 0}, "on_each_pair's_order": {"agree": 3, "disagree": 0}}, "PBE0-D3(BJ) against ωB97M-V": {"on_each_member's_sign": {"agree": 3, "disagree": 0}, "on_each_pair's_order": {"agree": 3, "disagree": 0}, "mean_difference": -12.3, "mean_absolute_difference_as_percent_of_the_mean_size": 14.2, "mean_absolute_difference_in_changes_between_members_as_percent_of_their_mean_size": 3.2}, "r²SCAN-D4 against ωB97M-V": {"on_each_member's_sign": {"agree": 3, "disagree": 0}, "on_each_pair's_order": {"agree": 3, "disagree": 0}, "mean_difference": -34.8, "mean_absolute_difference_as_percent_of_the_mean_size": 40.1, "mean_absolute_difference_in_changes_between_members_as_percent_of_their_mean_size": 22.4}, "LC-ωPBE-D3(BJ) against ωB97M-V": {"on_each_member's_sign": {"agree": 3, "disagree": 0}, "on_each_pair's_order": {"agree": 3, "disagree": 0}, "mean_difference": 18.8, "mean_absolute_difference_as_percent_of_the_mean_size": 21.7, "mean_absolute_difference_in_changes_between_members_as_percent_of_their_mean_size": 7.2}, "ωB97M-V in C-PCM against ωB97M-V": {"on_each_member's_sign": {"agree": 3, "disagree": 0}, "on_each_pair's_order": {"agree": 3, "disagree": 0}, "mean_difference": 10.3, "mean_absolute_difference_as_percent_of_the_mean_size": 11.9, "mean_absolute_difference_in_changes_between_members_as_percent_of_their_mean_size": 4.3}}}, {"quantity": "the free energy of the whole reaction with the neutral reagent, between separate molecules with no explicit water at 25 °C, in kJ/mol", "methods_and_checks": ["Each cluster is a free molecule, whose name gives the bond that breaks after a dash, or as atoms 1 and 2 of its SMILES, and one step's rate isn't a film's etch rate. The functionals' values are def2-TZVPD single points by PySCF 2.15.1, in SMD water unless another continuum is named, on B3LYP-D4's structures, which a learned potential proposed, and with B3LYP-D4's vibrations. Any CCSD(T) is Psi4 1.11's DLPNO, with MP2's correction to the basis limit and ωB97M-V's solvation. The separate reactants are the cluster alone, and the etchant with its waters, each at 1 mol/L but for water, which is pure.", "Against eight measured equilibria, ωB97M-V's net reactions are 28 kJ/mol (109%) too favourable for the four in which HF replaces a borate's OH, and 6 (47%) off on average for the rest."], "members": [{"member": "SiF₃–GeH₃", "ωB97M-V": -471.3, "PBE0-D3(BJ)": -450.4, "r²SCAN-D4": -455.8, "LC-ωPBE-D3(BJ)": -466.1, "CCSD(T)": -479.2, "ωB97M-V in C-PCM": -468.8}, {"member": "Si(GeH₃)₂F–GeH₃", "ωB97M-V": -452.2, "PBE0-D3(BJ)": -427.3, "r²SCAN-D4": -431.9, "LC-ωPBE-D3(BJ)": -446.5, "CCSD(T)": -455.2, "ωB97M-V in C-PCM": -448.0}, {"member": "Si(GeH₃)₃–GeH₃", "ωB97M-V": -402.5, "PBE0-D3(BJ)": -378.5, "r²SCAN-D4": -383.0, "LC-ωPBE-D3(BJ)": -396.5, "CCSD(T)": -405.8, "ωB97M-V in C-PCM": -398.1}], "agreement": {"margin": 4.0, "all methods": {"on_each_member's_sign": {"agree": 3, "disagree": 0}, "on_each_pair's_order": {"agree": 3, "disagree": 0}}, "PBE0-D3(BJ) against ωB97M-V": {"on_each_member's_sign": {"agree": 3, "disagree": 0}, "on_each_pair's_order": {"agree": 3, "disagree": 0}, "mean_difference": 23.3, "mean_absolute_difference_as_percent_of_the_mean_size": 5.3, "mean_absolute_difference_in_changes_between_members_as_percent_of_their_mean_size": 5.8}, "r²SCAN-D4 against ωB97M-V": {"on_each_member's_sign": {"agree": 3, "disagree": 0}, "on_each_pair's_order": {"agree": 3, "disagree": 0}, "mean_difference": 18.4, "mean_absolute_difference_as_percent_of_the_mean_size": 4.2, "mean_absolute_difference_in_changes_between_members_as_percent_of_their_mean_size": 7.0}, "LC-ωPBE-D3(BJ) against ωB97M-V": {"on_each_member's_sign": {"agree": 3, "disagree": 0}, "on_each_pair's_order": {"agree": 3, "disagree": 0}, "mean_difference": 5.63, "mean_absolute_difference_as_percent_of_the_mean_size": 1.3, "mean_absolute_difference_in_changes_between_members_as_percent_of_their_mean_size": 1.2}, "CCSD(T) against ωB97M-V": {"on_each_member's_sign": {"agree": 3, "disagree": 0}, "on_each_pair's_order": {"agree": 3, "disagree": 0}, "mean_difference": -4.73, "mean_absolute_difference_as_percent_of_the_mean_size": 1.1, "mean_absolute_difference_in_changes_between_members_as_percent_of_their_mean_size": 7.1}, "ωB97M-V in C-PCM against ωB97M-V": {"on_each_member's_sign": {"agree": 3, "disagree": 0}, "on_each_pair's_order": {"agree": 3, "disagree": 0}, "mean_difference": 3.7, "mean_absolute_difference_as_percent_of_the_mean_size": 0.8, "mean_absolute_difference_in_changes_between_members_as_percent_of_their_mean_size": 2.8}}}]}